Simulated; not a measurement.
{"formula": "IrSbSe", "space_group": "P2_13", "property": "point defect", "of": {"defect": "S on Se's site"}, "method": {"name": "r²SCAN supercell at one k-point, searched from several starting structures in PBEsol, corrected for its size, and set against HSE06's band edges", "program": "VASP 6.6.1, with our DFT code for the band edges and the permittivity, and pydefect 0.10.1 for the correction", "known_error": "This sort of defect wasn't checked systematically, but donors' levels deeper than 0.1 eV were 0.4 eV from measured ones on average, and anion vacancies' 0.6 eV; formation energies were 0.5 eV off for Schottky and Frenkel pairs, nearly all in halides, and a like calculation of neutral oxygen vacancies was 0.8 eV off."}, "notes": ["An electron that might trap itself beside it wasn't sought. Only the nearest neighbours are listed, so longer bonds may be left out.", "The remaining notes are on the crystal's structure and ground state.", "The gap in r²SCAN is typically 20 to 30% too narrow, by our tests."], "caution": "Some of these results are doubtful; see the notes after them.", "structure": {"cell": {"a": 6.229}, "sites": [["Ir", "4a", 0.254, 0.254, 0.254], ["Sb", "4a", 0.626, 0.626, 0.626], ["Se", "4a", 0.8703, 0.8703, 0.8703]], "relaxed_in": "r²SCAN", "starting_structure": "a calculated one from the Materials Project"}, "values": {"host_band_gap_eV": 1.91, "stable_charges": [0], "transition_levels": [], "formation_energy_with_fermi_level_at_valence_band_top_eV": {"0": 0.1}, "formation_energy_with_fermi_level_in_mid_gap_eV": 0.1, "growth_for_these_energies": {"favours_the_defect": "most", "chemical_potentials_from_elements_at_0_K_eV": {"S": -0.32, "Se": -0.2}, "in_equilibrium_with": ["solid IrSbS from the Materials Project"]}}, "ground_state": {"method": "r²SCAN", "program": "our DFT code", "energy_above_hull_meV_per_atom": 0, "magnetic_order": "none"}, "notes_on_the_results": {"notes": ["Charges from +2 to −2 were calculated, in a supercell of 48 atoms whose images lie 10.8 Å apart. There, at one mean-value k-point, away from Γ, VASP relaxed 13 defect structures with PBEsol, and then, with r²SCAN, the best at each charge that the defect held. A relaxation stops, often at its first step in the second functional, once it is predicted to gain under 4 meV more in the first or 8 meV in the second, and that gain is counted. One that runs out of steps may have up to 50 meV left. The size correction (after Kumagai and Oba) uses a static permittivity of 20.", "Aligned by the mean electrostatic potential, HSE06's valence-band top lies 0.27 eV below r²SCAN's, and its conduction-band bottom 0.17 eV above r²SCAN's, whose gap is 1.47 eV with the supercell's settings. These values leave out spin–orbit coupling, which narrows the ground state's gap by 0.07 eV. Unless it is said below, a deep level stays put while those edges move, so its depth changes by that edge's shift.", "The defect is neutral at every Fermi level, with no level in the gap.", "At a charge of 0, it has 3 Ir at 2.52 Å and 1 Sb at 2.56 Å, where Se had 3 Ir at 2.57 Å and 1 Sb at 2.64 Å.", "Another form of this crystal is 2 meV per atom lower, so this one may be unstable to a distortion that this supercell can't hold."]}, "run_times": {"this_property": ["Our DFT code, r²SCAN single point (12 atoms, 54 k-points): 10 s on 4 vCPUs (AMD EPYC).", "Our DFT code, HSE06 single point with band energies (12 atoms, 54 k-points, bands at 4 k-points): 95 s on 16 vCPUs (AMD EPYC).", "Our DFT code, r²SCAN single point with band energies (12 atoms, 5×5×5 k-mesh, bands at 4 k-points): 13 s on 4 vCPUs (AMD EPYC).", "Our DFT code, r²SCAN DFPT Γ-point phonons, permittivity and Born charges with their ground state (12 atoms, 54 k-points, further k-points of its own for the field's response): 41 s on 16 vCPUs (AMD EPYC).", "pydefect, finite-size charge corrections, 12 runs: 2 to 3 s each on 4 vCPUs, summing to 26 s.", "Its runs, timed or not, include those on the perfect crystal, and any on an element, but not those behind its hull of competing phases."]}}